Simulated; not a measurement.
{"film": "densified amorphous SiO₂", "guest": "Fe", "charge": "+1", "method": "Plane-wave PAW DFT in our DFT code, at Γ, in fixed periodic cells with one added atom of the guest. Many starts were proposed by a learned potential, and r²SCAN found every structure here, with a cutoff of 330 eV, coarse grids and a held total spin. Energies are single points at those structures, with a free spin and the program's search for lower electronic states, in r²SCAN, r²SCAN+rVV10 and PBEsol at 570 eV, and in HSE06 and DD-PBE0 at 510 eV. (The cutoffs are smooth, and the program's warnings quote their upper ends, 10% higher.) Another method may prefer another site, spin or path than r²SCAN's. DD-PBE0 is PBE0 with 1/ε∞ of exact exchange, here 0.43. A full shell with a wide gap was tested for a magnetic state only in r²SCAN. There is no spin–orbit coupling, and no thermal or zero-point term. A cell's highest filled and lowest empty Kohn–Sham levels are given where they lie at the guest, shifted for its images, which can put them outside the gap.", "cells": "The film is modelled by 5 periodic cells, with no surface, which were chosen from 12 for a low energy and a wide gap. Each was built from chosen groups, with no dangling bond, by Wooten, Winer and Weaire's bond switching on our own rough springs, at a chosen 2.7 g/cm³, so its chemistry is assumed, and a deposited film has more defects. The learned potential PET-MAD-S 1.6 then relaxed each, with or without a brief anneal, and kept whichever of 40 or more local disturbances lowered it, and r²SCAN+rVV10 relaxed it to zero stress. This record uses 2 of them.", "check_against_measurements": "This film and charge haven't been checked. In the method's main check, which it missed, singly charged ions' barriers in SiO₂ and As₂Se₃ were about a quarter too low. Six looser comparisons were from 56% too low to 31% too high, and four disputed or doubtful measurements were missed by factors of 2 to 9.", "known_errors": "Cells' barriers scatter by a median 21% of their mean. A missed chain leaves a barrier too high, and a missed site too low. Searched twice as hard from another seed, 11 barriers under 2.8 eV moved by a mean of 7% (37% at worst). Higher ones are usually too high: 11 moved by a mean of 12% (39% at worst), mostly downwards. The RPA, at r²SCAN's structures, differed from 113 full shells' barriers by a mean of 4%, and VASP's r²SCAN from 14 barriers by 1%. In cells four times as large, 9 barriers at charge +1 moved by a mean of 1.4%, and 3 other saddles weren't found again. Real films have rarer and deeper traps, and other defects, than a few small cells do.", "film_alone": {"atoms_in_a_cell": {"Si": 40, "O": 80}, "density_g_per_cm3": 2.57, "r²SCAN_permittivity_at_Γ_as_a_median_of_three_cells": {"static": 4.32, "optical": 2.33}, "gap_at_Γ_eV": {"r²SCAN": 6.37, "r²SCAN+rVV10": 6.26, "PBEsol": 5.62, "HSE06": 7.54, "DD-PBE0": 10.23}}, "definitions": "A cell's barrier is the highest top on the lowest chain of hops found that takes the guest from its lowest site to a site at least 10 Å away, and counts from the lowest site. The search, in r²SCAN, pulled the guest from the low sites in many directions, ran elastic bands between some of them, converged the saddles that mattered, and relaxed to both sides of each. The other methods were run only at the first site and r²SCAN's one or two highest tops, so they can miss their own highest. It's that atom's own barrier, with no field and no other defect. The charge is the whole cell's, and the barrier has no correction for its images. The film's strain energy is that of its atoms as they stand, with the guest taken away, over the untouched film. Its lasting change compares the last site with the first, each emptied and relaxed. Two of the film's atoms count as bonded up to 0.33 Å over their covalent radii's sum, unless both are Si, Ge, B or P and they share two or more N, O or C neighbours. A bond is listed as broken or made only if their distance also changes by over 0.5 Å, and a metal's contacts with metals, Si or Ge aren't listed.", "this_charge's_mean_energy_over_the_stablest_at_mid-gap_eV": {"r²SCAN": 0.0, "HSE06": 0.12}, "mean_barrier_eV": {"r²SCAN": 0.6, "r²SCAN+rVV10": 0.62, "PBEsol": 0.65, "HSE06": 0.5, "DD-PBE0": 0.49}, "methods_spread_percent_of_r²SCAN's": 27, "methods_agree_on_the_cells'_order": false, "rates": {"about": "log₁₀ of the rate a second of such a move, from each method's mean barrier, with an assumed prefactor of 10¹³ a second, no field, and the film and the charge unchanged. An error of 0.2 eV is 1.5 powers of ten at 400 °C.", "100 °C": {"r²SCAN": 4.9, "r²SCAN+rVV10": 4.6, "PBEsol": 4.2, "HSE06": 6.2, "DD-PBE0": 6.4, "r²SCAN's_slowest_and_fastest_cells": [4.7, 5.1]}, "400 °C": {"r²SCAN": 8.5, "r²SCAN+rVV10": 8.4, "PBEsol": 8.1, "HSE06": 9.3, "DD-PBE0": 9.3, "r²SCAN's_slowest_and_fastest_cells": [8.4, 8.6]}}, "by_cell": {"cell 1": {"search": "118 pulls and 18 bands met 53 sites and 15 converged saddles, in 3,514 force calls, until nothing was left to try.", "barrier_eV": {"r²SCAN": 0.59, "r²SCAN+rVV10": 0.59, "PBEsol": 0.56, "HSE06": 0.57, "DD-PBE0": 0.6}, "r²SCAN": {"lowest_site": {"film's_bonds_changed": "none", "neighbours_Å": "O 2.17, O 2.21, O 2.24, O 2.30", "guest's_Bader_charge_e": 0.88, "cell's_moment_μB": 3.0, "guest's_Hirshfeld_moment_μB": 2.87, "highest_filled_level": {"over_the_film's_valence_edge_eV": 4.05, "share_on_the_guest": 0.88}, "film's_strain_energy_eV": 0.47, "atoms_within_3.6_Å_of_the_guest_xyz": "O -0.33 -2.14 -0.16; O -0.86 -0.15 -2.02; O 1.62 1.16 1.02; O -2.01 0.63 0.93; O -0.91 2.57 -0.23; O 2.76 -0.39 -0.72; Si 2.82 0.02 0.85; Si -1.61 2.20 1.18; O 1.16 1.48 -2.50; Si -1.04 -2.69 1.24; O -0.44 2.16 2.32; Si 0.03 0.60 -3.22; Si -2.49 -0.54 -2.18; Si 0.14 -2.99 -1.53; O 2.56 -1.27 1.78; Si 1.18 2.24 2.22; O 1.45 -2.24 -2.07; O -2.46 -1.96 1.41; Si -3.03 -0.46 1.63; O -0.10 -2.40 2.51"}, "highest_top": {"distance_from_the_lowest_site_Å": 1.5, "film's_bonds_changed_since_then": "none", "neighbours_Å": "O 2.23, O 2.32, O 2.33, O 2.35, O 2.43", "guest's_Bader_charge_e": 0.87, "cell's_moment_μB": 3.0, "guest's_Hirshfeld_moment_μB": 2.88, "highest_filled_level": {"over_the_film's_valence_edge_eV": 3.64, "share_on_the_guest": 0.88}, "film's_strain_energy_eV": 0.53, "atoms_within_3.6_Å_of_the_guest_xyz": "O -0.48 -1.84 1.16; O 2.19 -0.65 0.40; O -0.71 -1.67 -1.45; O 1.49 1.78 -0.38; O -2.17 1.02 -0.37; Si -1.45 -2.26 -0.10; Si 2.64 0.60 -0.57; O -0.65 2.63 0.88; Si 0.97 2.80 0.83; Si -1.86 2.63 -0.23; O -2.88 -1.54 0.09; Si -3.30 0.01 0.28; O 2.62 0.14 -2.11; Si 0.48 -2.35 2.41; O 1.78 2.22 2.11"}, "hops": [{"top_eV": 0.59, "neighbours_at_the_top_Å": "O 2.23, O 2.32, O 2.33, O 2.35, O 2.43", "next_site_eV": 0.25, "neighbours_there_Å": "O 2.12, O 2.21, O 2.25, O 2.45", "guest_moves_Å": 2.9, "film's_largest_move_Å": 0.3}, {"top_eV": 0.38, "neighbours_at_the_top_Å": "O 2.21, O 2.24, O 2.27, O 2.34, O 2.44", "next_site_eV": 0.22, "neighbours_there_Å": "O 2.13, O 2.18, O 2.22, O 2.45", "guest_moves_Å": 4.7, "film's_largest_move_Å": 0.3, "lesser_sites_passed": 4}, {"top_eV": 0.41, "neighbours_at_the_top_Å": "O 2.08, O 2.13, O 2.27", "next_site_eV": 0.21, "neighbours_there_Å": "O 2.09, O 2.20, O 2.40, O 2.46, O 2.51", "guest_moves_Å": 2.2, "film's_largest_move_Å": 0.3}, {"top_eV": 0.57, "neighbours_at_the_top_Å": "O 2.14, O 2.14, O 2.29, O 2.52", "next_site_eV": 0.39, "neighbours_there_Å": "O 2.14, O 2.15, O 2.26, O 2.29, O 2.32", "guest_moves_Å": 2.2, "film's_largest_move_Å": 0.3, "lesser_sites_passed": 1}, {"top_eV": 0.54, "neighbours_at_the_top_Å": "O 2.15, O 2.17, O 2.32, O 2.51", "next_site_eV": 0.19, "neighbours_there_Å": "O 1.99, O 2.10, O 2.22", "guest_moves_Å": 3.4, "film's_largest_move_Å": 0.3, "lesser_sites_passed": 1}, {"top_eV": 0.46, "neighbours_at_the_top_Å": "O 2.02, O 2.18, O 2.25, O 2.52", "next_site_eV": 0.14, "neighbours_there_Å": "O 2.20, O 2.27, O 2.33, O 2.47, O 2.52", "guest_moves_Å": 4.6, "film's_largest_move_Å": 0.3, "lesser_sites_passed": 3}], "film's_bonds_changed_at_the_end": "none", "lasting_change_in_the_film_eV": 0.0}}, "cell 2": {"search": "242 pulls and 17 bands met 57 sites and 20 converged saddles, in 5,197 force calls, of which the last 4,047 gained little or nothing.", "barrier_eV": {"r²SCAN": 0.62, "r²SCAN+rVV10": 0.64, "PBEsol": 0.74, "HSE06": 0.44, "DD-PBE0": 0.38}, "r²SCAN": {"lowest_site": {"film's_bonds_changed": "none", "neighbours_Å": "O 2.13, O 2.14, O 2.15, O 2.34", "guest's_Bader_charge_e": 0.87, "cell's_moment_μB": 3.0, "guest's_Hirshfeld_moment_μB": 2.9, "highest_filled_level": {"over_the_film's_valence_edge_eV": 3.65, "share_on_the_guest": 0.88}, "film's_strain_energy_eV": 0.55, "atoms_within_3.6_Å_of_the_guest_xyz": "O -1.06 -0.09 -1.85; O 1.22 0.62 -1.65; O 1.10 1.00 1.56; O -0.46 -1.67 1.57; O 2.05 -1.33 1.09; Si 0.90 -2.49 1.17; Si 0.19 0.27 -2.88; Si 0.25 2.42 1.77; Si 2.40 0.03 1.93; O -1.32 2.11 2.00; Si -2.17 -1.30 -2.03; O 0.50 -3.26 -0.14; O -3.01 0.24 1.39; Si 2.80 1.07 -1.60; O 0.74 3.31 0.49; O -1.54 -2.74 -1.70; Si -2.25 0.93 2.65"}, "highest_top": {"distance_from_the_lowest_site_Å": 8.4, "film's_bonds_changed_since_then": "none", "neighbours_Å": "O 2.22, O 2.28, O 2.48", "guest's_Bader_charge_e": 0.87, "cell's_moment_μB": 3.0, "guest's_Hirshfeld_moment_μB": 2.91, "highest_filled_level": {"over_the_film's_valence_edge_eV": 3.77, "share_on_the_guest": 0.92}, "lowest_empty_level": {"over_the_film's_valence_edge_eV": 4.58, "share_on_the_guest": 0.43}, "film's_strain_energy_eV": 0.51, "atoms_within_3.6_Å_of_the_guest_xyz": "O 0.61 1.27 1.72; O -0.55 1.03 -1.96; O 1.41 1.98 -0.51; O -2.24 0.36 1.33; O 1.43 -1.70 -1.64; Si 1.93 1.98 1.03; Si 0.62 2.23 -1.92; O -1.59 2.68 0.20; O -0.99 -2.67 -1.35; Si -2.75 1.55 0.31; O -3.06 0.76 -1.02; Si 0.48 0.73 3.26; Si 0.14 -2.30 -2.47; Si -1.35 0.19 -3.18; O 2.16 -2.76 0.61; O -0.45 -1.13 -3.37; O 1.34 -0.61 3.28"}, "hops": [{"top_eV": 0.36, "neighbours_at_the_top_Å": "O 2.14, O 2.25, O 2.47, O 2.49, O 2.52", "next_site_eV": 0.24, "neighbours_there_Å": "O 2.18, O 2.21, O 2.26, O 2.38", "guest_moves_Å": 2.2, "film's_largest_move_Å": 0.3, "lesser_sites_passed": 1}, {"top_eV": 0.44, "neighbours_at_the_top_Å": "O 2.10, O 2.34, O 2.43", "next_site_eV": 0.2, "neighbours_there_Å": "O 1.93, O 2.03, O 2.22", "guest_moves_Å": 3.0, "film's_largest_move_Å": 0.3, "lesser_sites_passed": 3}, {"top_eV": 0.53, "neighbours_at_the_top_Å": "O 2.10, O 2.18, O 2.28", "next_site_eV": 0.33, "neighbours_there_Å": "O 2.14, O 2.18, O 2.48", "guest_moves_Å": 1.9, "film's_largest_move_Å": 0.6}, {"top_eV": 0.5, "neighbours_at_the_top_Å": "O 2.28, O 2.31, O 2.35, O 2.39", "next_site_eV": 0.15, "neighbours_there_Å": "O 2.04, O 2.08, O 2.23", "guest_moves_Å": 1.9, "film's_largest_move_Å": 0.2}, {"top_eV": 0.62, "neighbours_at_the_top_Å": "O 2.22, O 2.28, O 2.48", "next_site_eV": 0.26, "neighbours_there_Å": "O 2.12, O 2.23, O 2.30, O 2.45", "guest_moves_Å": 4.8, "film's_largest_move_Å": 0.3, "lesser_sites_passed": 3}], "film's_bonds_changed_at_the_end": "none", "lasting_change_in_the_film_eV": 0.0}}}, "run_times": ["further relaxations at one charge, in r²SCAN at the searches' cutoff, in our DFT code, 2 runs (121 atoms): 176 to 220 s each on one H100.", "a stretch of the search for hops, in r²SCAN at the searches' cutoff, in our DFT code, 2 runs (121 atoms): 1,793 to 2,646 s each on one H100.", "single points in r²SCAN, with the search for lower states, in our DFT code, 6 runs (120 to 121 atoms): 146 to 1,361 s each on 8 vCPUs (AMD EPYC 9755).", "single points in r²SCAN, then r²SCAN+rVV10, then PBEsol, with the search for lower states, in our DFT code, 6 runs (121 atoms): 401 to 563 s each on 8 vCPUs (AMD EPYC 9755).", "single points in HSE06, then DD-PBE0, with the search for lower states, in our DFT code, 6 runs (121 atoms): 49 to 76 s each on one H100.", "relaxations of the film with the guest taken out, in r²SCAN at the searches' cutoff, in our DFT code, 2 runs (120 atoms): 86 to 182 s each on 4 vCPUs (AMD EPYC 9755).", "bands that could complete a lower chain, in r²SCAN at the searches' cutoff, in our DFT code (121 atoms): 137 s on one H100."]}